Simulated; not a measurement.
{"formula": "Hf2MnGe2", "space_group": "C2/m", "property": "plasma frequency and Fermi velocity", "method": {"name": "r²SCAN", "program": "The DFT code and BoltzTraP2 26.3.1", "known_error": "In our tests on 28 metals, its plasma frequencies missed the measured ones by 13% in the median and were mostly too high, most of all in the magnets Fe and FeSn, at 1.7 and 2.6 times the measured."}, "notes": ["BoltzTraP2 interpolated the bands from 1301 irreducible k-points. The sums over the Fermi surface are at 300 K, without spin–orbit coupling. The plasma frequency is Drude's, unscreened. All electrons are taken to have one mean free path λ, which isn't calculated. Correlations that make electrons heavier are left out.", "These are the figures of the magnetic order that is given, and can change much with that order.", "The remaining notes are on the crystal's structure and ground state.", "A non-collinear magnetic order, of which none was calculated, may be lower.", "r²SCAN can give a metal moments that are too large, or that the real one lacks, and can choose the wrong order."], "values": {"plasma_frequency_eV": 1.95, "rms_fermi_velocity_1e5_m_per_s": 2.75, "resistivity_times_mean_free_path_1e-16_ohm_m2": 37.2, "lowest_plasma_frequency_eV": 1.7, "highest_plasma_frequency_eV": 2.15, "resistivity_times_mean_free_path_along_best_axis_1e-16_ohm_m2": 31.7, "resistivity_times_mean_free_path_along_worst_axis_1e-16_ohm_m2": 47.3}, "structure": {"cell": {"a": 10.485, "b": 3.83, "c": 9.712, "beta": 118.16}, "sites": [["Hf", "4i", -0.0131, 0, 0.3203], ["Hf", "4i", 0.1939, 0, 0.1078], ["Mn", "4i", 0.2893, 0, 0.6382], ["Ge", "4i", 0.3643, 0, 0.4329], ["Ge", "4i", 0.4737, 0, 0.1156]], "relaxed_in": "r²SCAN", "starting_structure": "a calculated one from the Alexandria database"}, "ground_state": {"method": "r²SCAN", "program": "dft", "energy_above_hull_meV_per_atom": 69, "magnetic_order": "antiferromagnetic"}, "notes_on_the_results": {"notes": ["The plasma frequency is 2.15 eV along b, 1.98 at 14° from [101] and 1.70 at 9° from [10−1], with a root mean square of 1.95. On their own k-mesh, these sums have 0.33 states per eV and atom at the Fermi level.", "The resistivity times λ is 31.7 × 10⁻¹⁶ Ω m² along b, 35.7 at 9° from [101] and 47.3 at 4° from [10−1], with a harmonic mean of 37.2."]}, "run_times": {"this_property": ["r²SCAN single point with band energies, 9 runs (20 atoms, 270 k-points, spin-polarised): from 96 s (bands at 69 k-points) to 6.0 min (bands at 433 k-points) on 16 vCPUs, summing to 32 min.", "BoltzTraP2, band interpolation and Boltzmann transport, 4 runs (20 atoms, 16 bands): from 7 s (69 irreducible k-points) to 17 s (1,301 irreducible k-points) on 4 vCPUs (AMD EPYC), summing to 38 s.", "Together these used 8.6 vCPU-hours."]}}